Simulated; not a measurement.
{"formula": "EuBi2S4", "space_group": "Pnma", "property": "band gap and magnetic moments under pressure", "method": {"name": "r²SCAN, from cells of slightly less and more volume with the shape and atoms relaxed, at 0 K", "program": "dft", "known_error": "In our tests of r²SCAN on nine mostly stiff crystals without moments, the gap's dE/d ln V was on average 1.0 eV from the measured one and its dE/dP 7 meV per GPa, though a soft crystal's error per GPa can be many times that, and those tests say nothing of a magnet's slopes."}, "notes": ["The remaining notes are on the crystal's structure and ground state.", "r²SCAN can make the volume of a compound of divalent Eu 5% too small.", "r²SCAN puts europium's filled 4f states too high, so the real gap may be much wider than r²SCAN's.", "r²SCAN can choose the wrong magnetic order, or give one to a crystal that really has none."], "caution": "Some of these results are doubtful; see the notes after them.", "structure": {"cell": {"a": 11.653, "b": 4.082, "c": 14.579}, "sites": [["Eu", "4c", 0.2319, 0.25, 0.1533], ["Bi", "4c", 0.3878, 0.25, 0.405], ["Bi", "4c", 0.4356, 0.25, 0.8916], ["S", "4c", 0.1755, 0.25, 0.514], ["S", "4c", 0.2409, 0.25, 0.8005], ["S", "4c", 0.4448, 0.25, 0.59], ["S", "4c", 0.4847, 0.25, 0.2118]], "relaxed_in": "r²SCAN", "starting_structure": "a calculated one from the Materials Project"}, "values": {"gap_slope_with_pressure_meV_per_GPa": -5.2, "gap_slope_with_log_volume_eV": 0.3, "least_direct_gap_slope_with_log_volume_eV": 0.09, "log_moment_slope_with_log_volume": 0.02, "hydrostatic_bulk_modulus_GPa": 58.1}, "ground_state": {"method": "r²SCAN", "program": "dft", "energy_above_hull_meV_per_atom": 20, "band_gap_eV": 0.07, "band_gap_with_spin_orbit_eV": 0.0, "magnetic_order": "ferromagnetic", "kind_of_order_is_decided_in_this_method": false}, "notes_on_the_results": {"notes": ["With 1% less and more volume (steps of 0.01 in ln V), and the shape and atoms relaxed, in the same magnetic order, the pressure changes by +0.61 and −0.55 GPa, which is a bulk modulus of 58.1 GPa. Each 1% of volume changes a by 0.33%, b by 0.32% and c by 0.35%.", "The r²SCAN gap changes by −2 meV when squeezed and by +4 meV when stretched, so dE/d ln V is 0.30 eV and dE/dP is −5.2 meV per GPa.", "The least direct gap changes by 0 meV when squeezed and by +2 meV when stretched, so its dE/d ln V is 0.09 eV and its dE/dP is −1.5 meV per GPa. The two sides differ, so that slope is rough.", "The integral of the spin density's size, which is 1.02 μB per atom, changes by −0.02% when squeezed and by +0.03% when stretched, so d ln m/d ln V is 0.02. The net moment doesn't change.", "A slope of under 1 eV in the volume is within the method's error, so even its sign is unsure.", "Spin–orbit coupling closes the gap in r²SCAN, so these values, which leave it out, may be far off.", "The remaining notes are on the crystal's structure and ground state.", "Learned potentials relaxed some other structures of this formula and put them higher, and DFT didn't calculate them, so one may still be lower.", "The magnetic order is undecided, since the lowest states are too close to rank with confidence."]}, "run_times": {"this_property": ["r²SCAN relaxation in a fixed cell, 6 runs (28 atoms, 144 k-points, spin-polarised): from 67 s (1 step) to 5.8 min (7 steps) on 16 vCPUs (AMD EPYC), summing to 22 min.", "r²SCAN single point with band energies, 3 runs (28 atoms, 144 k-points, spin-polarised): from 90 s (bands at 67 k-points) to 2.1 min (bands at 87 k-points) on 16 vCPUs (AMD EPYC), summing to 5.5 min.", "Together these used 7.4 vCPU-hours."]}}